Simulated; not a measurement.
{"formula": "Rb4PbMg3F12", "space_group": "Im-3m", "property": "band gap", "method": {"name": "HSE06, without phonons or spin–orbit coupling, but for the values that name the coupling", "program": "dft", "known_error": "In our tests on ten halides of Tl or Pb, HSE06 without spin–orbit coupling missed the measured gap by 0.3 eV on average, either way."}, "notes": ["Whether the gap is direct is left open, since the calculated cell is nearly 4 copies of a smaller one, whose bands it folds together.", "The change that spin–orbit coupling makes to the gap is from HSE06 made self-consistent with it.", "In our tests on five halides of Tl or Pb, HSE06's gap with the coupling was 0.4 to 1.0 eV narrower than the measured one."], "structure": {"cell": {"a": 8.498}, "sites": [["Rb", "8c", 0.25, 0.25, 0.25], ["Pb", "2a", 0, 0, 0], ["Mg", "6b", 0, 0.5, 0.5], ["F", "12d", 0.25, 0, 0.5], ["F", "12e", 0.2768, 0, 0]], "relaxed_in": "r²SCAN", "starting_structure": "a calculated one from the Alexandria database"}, "values": {"band_gap_eV": 7.04, "gap_type": null, "least_direct_gap_eV": null, "band_gap_with_spin_orbit_eV": 6.13}, "ground_state": {"method": "r²SCAN", "program": "dft", "energy_above_hull_meV_per_atom": 39, "band_gap_eV": 6.2, "band_gap_with_spin_orbit_eV": 5.26, "magnetic_order": "none"}, "run_times": {"this_property": ["HSE06 single point with band energies, 2 runs (20 atoms, 3×3×3 k-mesh): 25 s (bands at 3 k-points) and 34 s (bands at 4 k-points) on 16 vCPUs (Intel Xeon).", "HSE06+SOC single point with band energies (20 atoms, 3×3×3 k-mesh, bands at 3 k-points): 1.8 min on 32 vCPUs (Intel Xeon).", "Together these used 74 vCPU-minutes."]}}